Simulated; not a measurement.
{"formula": "Zn2TiO4", "space_group": "P4_322", "property": "barrier to an ion's migration", "of": {"ion": "Zn", "charge": 2, "mechanism": "vacancy", "path": "the easiest"}, "method": {"name": "HSE06 in a supercell, on paths from nudged elastic bands in the learned potential PET-MAD", "program": "The DFT code, with UPET 0.3.1 and ASE 3.30 for the paths", "known_error": "In our tests on 21 barriers of charged defects in insulators, nearly all of them vacancies, HSE06 missed the measured one by 0.16 eV on average and was too low in 17, where r²SCAN missed by 0.13 eV."}, "notes": ["The barrier is the least energy, above the lowest form of one isolated vacancy, at which the hops that were found join into an endless path. The energy to make the vacancy, its binding to other defects, and zero-point motion are left out.", "The supercell has 56 atoms and repeats every 8.5 Å, with the crystal's lattice held. The vacancy is made by removing Zn²⁺, against a uniform background charge, so no polaron goes with it. The lattice is r²SCAN's, and HSE06's own could give another barrier. The potential has no notion of charge, so its own energies may be those of another charge.", "The potential's own figures, the hops' lengths and the size corrections come from structures that the learned potential PET-MAD relaxed and DFT didn't. The potential was trained on r²SCAN, and has no notion of charge.", "Each energy has its own size correction, for the strain between the defect and its periodic copies, which the potential finds in a cell of 280 atoms. By a sum over point charges, the charge's interaction with its copies makes the barrier too high by about 0.5 eV divided by the static permittivity, which wasn't calculated.", "HSE06 samples the supercell's whole zone with one special k-point.", "An element's sites are numbered in the order in which the structure lists them.", "The search follows a limited number of forms and hops, and can miss a lower path.", "Fixed settings of the search for hops, unless a run says otherwise: BFGS relaxes the defect's forms to 0.015 eV/Å or for 150 steps, whichever comes first. Each hop is first relaxed halfway along, in up to 5 of the roomiest ways past the atoms in between. Only hops that may bear on a barrier, and a few more, get a band, by one of those ways. Another way gets one only if its middle lies below that band's top, so a lower way can be missed. A band starts with 5 to 9 images between its ends, and has springs of 1 eV/Å² and the improved tangent. FIRE moves it to 0.3 eV/Å or for 25 steps, and then, with its top image climbing and looser limits for the others, to 0.04 eV/Å or for 80 steps. A band that passes a resting place is split there. A top image that hasn't settled is then moved on its own, by BFGS. A hop is given up if its ends relax to other places, if over 0.12 eV/Å is left on its top image, or if an atom jumps over 2.2 Å between images. In a larger cell BFGS relaxes each form and saddle to 0.01 eV/Å or for 110 steps, with a saddle kept from moving along its band. Any band still running 120 minutes into the search is stopped, and so is any relaxation at 180 minutes.", "Fixed settings of DFT's correction of a hop: it takes up to 10 quasi-Newton steps, which start from the potential's force constants and move no atom over 0.2 Å. They end once the next is predicted to change the energy by under 0.02 eV, or 0.06 after the last that is allowed, and that change is added. A saddle whose first forces reach 0.15 eV/Å (rms) is also tested by a step off it, if any step is left. HSE06 takes its own such steps after the semilocal functional's, from that one's geometry and force constants wherever it has settled the cell.", "The remaining notes are on the crystal's structure and ground state.", "The gap in r²SCAN is typically 20 to 30% too narrow, by our tests."], "values": {"barrier_eV": 0.18, "path_crosses_the_crystal": "along c", "hops_calculated_in_DFT": [{"between": "Zn1 and the split form on Zn1/Zn1", "length_Å": 1.65, "saddle_above_the_lowest_form_eV": 0.18}], "energy_above_the_lowest_form_eV": {"Zn1": 0.0, "the split form on Zn1/Zn1": 0.02}, "neighbours_of_the_moving_ion": {"at_the_limiting_saddle": "3 O at 1.89 Å", "nearest_other_atom_there": "O at 2.69 Å", "nearest_O_there_had_they_not_moved": "1.73 to 1.85 Å", "nearest_O_when_it_is_on_its_lattice_site": "6 at 2.06 to 2.15 Å"}, "size_correction_in_the_barrier_eV": -0.01, "by_the_learned_potential_alone": {"barrier_eV": 0.17, "energies_along_the_limiting_hop_without_size_correction_eV": [0.03, 0.07, 0.15, 0.19, 0.15, 0.06, 0.0], "limiting_hop_bows_by_Å": 0.0}}, "structure": {"cell": {"a": 5.999, "c": 8.38}, "sites": [["Zn", "4a", 0, 0.2432, 0], ["Zn", "4c", 0.2534, 0.2534, 0.625], ["Ti", "4b", 0.5, 0.2376, 0], ["O", "8d", 0.0244, 0.2646, 0.2503], ["O", "8d", 0.265, 0.4844, 0.0168]], "relaxed_in": "r²SCAN", "starting_structure": "a measured one from the Crystallography Open Database"}, "ground_state": {"method": "r²SCAN", "program": "dft", "energy_above_hull_meV_per_atom": 13, "magnetic_order": "none"}, "notes_on_the_results": {"notes": ["As the potential relaxes it, without DFT, the vacancy is split, with one Zn between two empty sites, Zn1 and Zn1, that lie 2.94 Å apart (that Zn has 4 O at 1.89 to 2.01 Å and 3 Zn at 2.73 to 3.14 Å). It is 0.02 eV higher at Zn1 and 0.89 eV higher at Zn2.", "The potential's figures are counted from its own lowest form, which it puts 0.02 eV below the one that is lowest in HSE06.", "For comparison, r²SCAN by the DFT code puts the limiting saddle 0.16 eV above the same form of the vacancy, with the same correction for the cell's size, where HSE06 has 0.18.", "On the vacancy as r²SCAN had relaxed it, HSE06 found forces of 0.26 eV/Å (rms), and took 1 step, which moved atoms by up to 0.03 Å. On the saddle as r²SCAN had relaxed it, HSE06 found forces of 0.26 eV/Å (rms), and took 1 step, which moved atoms by up to 0.03 Å.", "Of 14 candidate hops, the potential has a finished band for 11. With no correction for the cell's size, it has the limiting hop's top at 0.19 eV. The lowest hops that this calculation left to the potential are one from Zn1 to Zn2, of 3.50 Å, with its top at 1.31 eV; one from the split form on Zn1/Zn1 to Zn2, in which 2 atoms move, but not in step, by 3.49 and 1.65 Å, at 1.47 eV; one from Zn1 to Zn2, of 3.49 Å, at 1.47 eV.", "HSE06's barrier was sought only for the easiest path. In the semilocal functional, the easiest path takes 0.18 eV, and joining hops into one network in all three directions takes 1.72 eV, by a calculation that rests partly on structures which only the potential relaxed.", "In the supercell the potential has 0.19 eV for the saddle that limits its own easiest path, and on the same structures, with no atom moved, a second potential, PET-OMat, has 0.22 eV."]}, "run_times": {"this_property": ["HSE06 single point, 8 runs: from 19 s (55 atoms, 1 k-point, charged cell) to 31 s (28 atoms, 18 k-points) on 16 vCPUs (AMD EPYC), summing to 3.5 min.", "r²SCAN single point, 7 runs: from 11 s (28 atoms, 18 k-points) to 26 s (55 atoms, 1 k-point, charged cell) on 4 vCPUs, summing to 1.7 min.", "The learned potential PET-MAD, relaxations and nudged elastic bands for a vacancy's hops, then single points of the smaller cell in PET-OMat (55 atoms, at least 11 paths, minima and saddles relaxed again with 279 atoms): 11 min on 16 vCPUs (AMD EPYC).", "The learned potential PET-MAD, finite-difference Hessian to precondition DFT's steps, 3 runs (55 atoms): 39 to 59 s each on 4 vCPUs (AMD EPYC), summing to 2.5 min.", "Together these used 4.2 vCPU-hours."]}}